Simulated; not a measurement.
{"formula": "RbKPaO4", "space_group": "I4mm", "property": "band gap", "method": {"name": "HSE06, without phonons or spin–orbit coupling", "program": "dft", "known_error": "We have no test on such magnets, and in our tests on 44 magnetic insulators of 3d metals HSE06 missed the measured gap by 0.7 eV on average."}, "notes": ["The least direct gap is taken within one spin.", "Spin–orbit coupling, which is left out, may narrow this gap, as it does those of UO₃'s forms by 0.4 to 1.0 eV (Wei et al., 2025).", "Without it, HSE06's gaps for four of those are 0.3 to 1.3 eV wider than the measured ones.", "HSE06 with spin–orbit coupling isn't set up here for magnets.", "Coordinates of k are in the reciprocal axes of the conventional cell.", "The remaining notes are on the crystal's structure and ground state.", "Few compounds of Pa have been made, so a missing competing phase is likelier than usual.", "Without a U, r²SCAN can turn an insulating oxide or halide with moments into a metal.", "r²SCAN can give a metal moments that are too large, or that the real one lacks, and can choose the wrong order."], "caution": "The crystal's structure or ground state is in some doubt; see the notes after the results.", "values": {"band_gap_eV": 0.66, "gap_type": "indirect", "valence_top_at": "zone-boundary point k = (0, 0, 1)", "conduction_bottom_at": "zone-boundary point k = (0.5, 0.5, 0)", "least_direct_gap_eV": 1.03, "least_direct_gap_at": "zone-boundary point k = (0.5, 0.5, 0)", "band_gap_with_spin_orbit_eV": null, "sizes_of_the_largest_moments_within_atomic_spheres_μB": {"O": 0.33, "Pa": 0.13}}, "structure": {"cell": {"a": 4.424, "c": 13.671}, "sites": [["Rb", "2a", 0, 0, 0], ["K", "2a", 0, 0, 0.3011], ["Pa", "2a", 0, 0, 0.6531], ["O", "2a", 0, 0, 0.5057], ["O", "2a", 0, 0, 0.7996], ["O", "4b", 0, 0.5, 0.1554]], "relaxed_in": "r²SCAN", "starting_structure": "a calculated one from the Alexandria database"}, "ground_state": {"method": "r²SCAN", "program": "dft", "energy_above_hull_meV_per_atom": 99, "band_gap_eV": 0.0, "band_gap_with_spin_orbit_eV": 0.0, "magnetic_order": "ferromagnetic", "kind_of_order_is_decided_in_this_method": false}, "notes_on_the_results": {"notes": ["Both edges belong to the minority spin.", "The structure was relaxed as a metal's, since r²SCAN leaves it no gap.", "The remaining notes are on the crystal's structure and ground state.", "The magnetic order is undecided, since the lowest states are too close to rank with confidence.", "Spin–orbit coupling takes the ground state's density of states at the Fermi level from 0.22 to 0.45 per eV per atom.", "Spin–orbit coupling takes the ground state's largest spin moment from 0.28 to 0.07 μB."]}, "run_times": {"this_property": ["HSE06 single point with band energies, 2 runs (7 atoms, 147 k-points, spin-polarised): 2.3 min (bands at 4 k-points) and 2.7 min (bands at 6 k-points) on 16 vCPUs (Intel Xeon).", "PBEsol+U single point (7 atoms, 32 k-points, spin-polarised): 8 s on 4 vCPUs (Intel Xeon).", "HSE06 single point (7 atoms, 147 k-points, spin-polarised): 77 s on 16 vCPUs (Intel Xeon).", "Together these used 1.7 vCPU-hours."]}}